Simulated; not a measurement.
{"formula": "Ta3MoS8", "space_group": "Cm", "property": "a calculation that gave no result", "of": {"calculation": "a calculation of field gradients", "settings": {"element": "S", "spin_orbit": false}}, "method": {"name": "a calculation of field gradients, for the crystal as relaxed in r²SCAN+rVV10", "program": "dft"}, "notes": ["The remaining notes are on the crystal's structure and ground state.", "The magnetic orders were compared without spin–orbit coupling, which is strong on Ta, and can change which is lowest.", "r²SCAN+rVV10 can give a metal moments that are too large, or that the real one lacks, and can choose the wrong order."], "structure": {"cell": {"a": 24.532, "b": 3.295, "c": 5.704, "beta": 94.47}, "sites": [["Ta", "2a", 0, 0, 0], ["Ta", "2a", 0.2502, 0, 0.7447], ["Ta", "2a", 0.4999, 0, 0.5018], ["Mo", "2a", 0.7503, 0, 0.2501], ["S", "2a", 0.0638, 0, 0.3541], ["S", "2a", 0.1883, 0, 0.0645], ["S", "2a", 0.3124, 0, 0.106], ["S", "2a", 0.4358, 0, 0.8114], ["S", "2a", 0.5644, 0, 0.8545], ["S", "2a", 0.6872, 0, 0.5574], ["S", "2a", 0.8135, 0, 0.5997], ["S", "2a", 0.9362, 0, 0.3109]], "relaxed_in": "r²SCAN+rVV10", "starting_structure": "a calculated one from the Materials Project"}, "ground_state": {"method": "r²SCAN+rVV10", "program": "dft", "energy_above_hull_meV_per_atom": 7, "magnetic_order": "antiferromagnetic"}, "notes_on_the_results": {"notes": ["The electrons settled in another state when they were calculated again."]}, "run_times": {"this_calculation": ["r²SCAN+rVV10 single point with electric field gradients, 3 runs (24 atoms, spin-polarised): from 2.5 min (225 k-points) to 6.9 min (480 k-points) on 16 vCPUs (AMD EPYC), summing to 12 min."]}}